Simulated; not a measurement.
{"formula": "BaWTeO5F2", "space_group": "P2_1/c", "property": "point defect", "of": {"defect": "O vacancy", "site": ["O", "4e", 0.2897, 0.5147, 0.408]}, "method": {"name": "DD-RSH-CAM supercell at one k-point, with the atoms held where r²SCAN left them after a search in PBEsol, and corrected for its size", "program": "VASP 6.6.1, with our DFT code for the band gap and the permittivities, and pydefect 0.10.1 for the correction", "known_error": "Seven anion vacancies' levels were 0.2 eV from measured ones on average."}, "notes": ["The remaining notes are on the crystal's structure and ground state.", "In a wide-gap oxide of Ti, V, Nb, Ta, Mo or W, the gap in r²SCAN is typically 0 to 15% below the measured edge of absorption, by our tests."], "caution": "Some of these results are doubtful; see the notes after them.", "structure": {"cell": {"a": 5.488, "b": 9.968, "c": 12.33, "beta": 115.14}, "sites": [["Ba", "4e", 0.0793, 0.044, 0.3378], ["W", "4e", 0.3875, 0.2349, 0.641], ["Te", "4e", 0.4287, 0.6114, 0.5714], ["O", "4e", 0.2657, 0.736, 0.7684], ["O", "4e", 0.2885, 0.0984, 0.15], ["O", "4e", 0.2925, 0.1617, 0.7588], ["O", "4e", 0.2897, 0.5147, 0.408], ["O", "4e", 0.4083, 0.2495, 0.9852], ["F", "4e", 0.0002, 0.6715, 0.9718], ["F", "4e", 0.4163, 0.0309, 0.5999]], "relaxed_in": "r²SCAN", "starting_structure": "a measured one from the Crystallography Open Database"}, "values": {"host_band_gap_eV": 5.9, "stable_charges": [2, 0], "further_charges_may_be_stable": true, "transition_levels": [{"charges": "+2/0", "above_valence_band_eV": 3.44, "below_conduction_band_eV": 2.46}]}, "ground_state": {"method": "r²SCAN", "program": "our DFT code", "energy_above_hull_meV_per_atom": 0, "magnetic_order": "none"}, "notes_on_the_results": {"notes": ["Charges from +2 to 0 were calculated, in a supercell of 80 atoms whose images lie 11.0 Å apart. There, at one mean-value k-point, away from Γ, VASP relaxed eight defect structures with PBEsol, and then, with r²SCAN, the best at each charge that the defect held. A relaxation stops, often at its first step in the second functional, once it is predicted to gain under 4 meV more in the first or 8 meV in the second, and that gain is counted. One that runs out of steps may have up to 50 meV left. The size correction (after Kumagai and Oba) uses a static permittivity of 8 to 27 by axis. Of two sites it is on the one that is lowest at a charge of +2, by 0.20 eV in PBEsol. Its other charges were started only there, and on another site its levels may differ. Of the five sites that O has, only three were calculated.", "VASP then ran DD-RSH-CAM on three of the defect's structures and on the perfect cell, with the atoms held. Those are the states that were stable in r²SCAN or might become so, and the hybrid hasn't tested any other charge. The valence-band top is the perfect cell's highest level, moved by r²SCAN's step from its k-point to the true top, and the gap of 5.9 eV is DD-RSH-CAM's by our DFT code. These values leave out spin–orbit coupling, which narrows the ground state's gap by 0.05 eV. DD-RSH-CAM's share of exact exchange falls from 100% at short range to 28% at long range, which is the inverse of the crystal's electronic permittivity, and is half way between at 0.4 Å. Where a band edge is made of d levels whose shell isn't full, DD-RSH-CAM's gap can be far too wide: by 1 to 3 eV in the monoxides from MnO to NiO (Liu et al., 2020, J. Phys.: Condens. Matter 32, 015502). In our tests it is 0.7 eV too wide in TiO₂, whose shell is empty, and in LiCoO₂, whose cobalt has no moment, it is 6.5 eV where HSE06 gives 4.2.", "As the Fermi level rises through the gap, the defect's charge goes from +2 to 0. (+2/0) lies 3.44 eV above the valence-band top and 2.46 eV below the conduction-band bottom. It takes more than one electron at once (negative U), and there the charge +1 lies 0.36 eV higher. No negative state was found to be stable in the gap.", "Counting from the valence-band top, the study from r²SCAN's energies, in HSE06's gap of 4.5 eV, has (+2/0) at 2.56 eV. That puts (+2/0) 1.97 eV below HSE06's conduction-band bottom.", "At a charge of +2, its 2 nearest Te (at first 1.92 to 2.07 Å away) move by 0.1 to 0.4 Å outwards. At a charge of 0, its 2 nearest Te (at first 1.92 to 2.07 Å away) move about 0.05 Å inwards.", "At a charge of +1, DD-RSH-CAM leaves a force of 1.1 eV/Å, net of any in the perfect cell, on an atom of a localised state that misses being stable by 0.36 eV, so that state might gain up to some tenths of an eV by relaxing.", "It didn't settle on every site, so a lower one may have been missed. No run was made at a negative charge, since the search stops where PBEsol shows no level of the defect's own for more electrons, so such a state isn't ruled out."]}, "run_times": {"this_property": ["Our DFT code, r²SCAN DFPT permittivity and Born charges with their ground state (40 atoms, 16 k-points, further k-points of its own for the field's response): 40 s on 16 vCPUs (AMD EPYC).", "Our DFT code, RPA@r²SCAN dielectric matrix at one q-point with its ground state (40 atoms, 2 k-points, 2,547 empty bands, 100 eV screening cutoff): 2.4 min on 16 vCPUs (AMD EPYC).", "Our DFT code, DD-RSH-CAM single point (40 atoms, 8 k-points): 3.2 min on 16 vCPUs (AMD EPYC 9R45).", "Our DFT code, DD-RSH-CAM's screened stand-in single point with band energies (40 atoms, 8 k-points, bands at 1 k-point): 4.5 min on 16 vCPUs (AMD EPYC).", "Our DFT code, r²SCAN single point (40 atoms, 16 k-points): 24 s on 4 vCPUs (AMD EPYC).", "Our DFT code, HSE06 single point with band energies (40 atoms, 8 k-points, bands at 1 k-point): 5.1 min on 16 vCPUs (AMD EPYC).", "Our DFT code, r²SCAN single point with band energies (40 atoms, 45 k-points, bands at 4 k-points): 18 s on 16 vCPUs (AMD EPYC).", "Our DFT code, r²SCAN DFPT Γ-point phonons, permittivity and Born charges with their ground state (40 atoms, 16 k-points, further k-points of its own for the field's response): 2.2 min on 16 vCPUs (AMD EPYC).", "pydefect, finite-size charge corrections, 9 runs: 2 to 3 s each on 4 vCPUs, summing to 22 s.", "Its runs, timed or not, include those on the perfect crystal, and the semilocal search for the defect's structures."]}}